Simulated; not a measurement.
{"formula": "Mg3Ag4Zn2In2", "space_group": "P-3m1", "property": "relaxed structure and formation energy", "method": {"name": "r²SCAN", "program": "dft", "known_error": "On alloys and other crystals with few anions or none in our tests, it missed measured formation enthalpies by 0.05 eV per atom and volumes by 1.5% on average. Its competing phases and elements may have used any of our builds. Put on one zero, their energies agreed within 0.13 meV per atom in nine of ten, but about one magnetic run in fifty ended in another state."}, "notes": ["A learned potential took the relaxation's first steps, and DFT finished it. No distortion of lower symmetry was looked for, except any that an order of spins or orbitals brings, so the crystal may be unstable against one.", "The hull is built from a list of measured and predicted phases of these elements, in the same method. Most of those were relaxed by a learned potential and then loosely by DFT, which in a few left the potential's cell as it was.", "In our tests the cohesive energies of 22 transition metals missed by 0.4 eV per atom on average, and a compound carries its elements' errors in proportion.", "The states at the Fermi level are averaged over about 0.1 eV.", "A label such as Mg1 counts that element's sites, in the structure's order.", "Our list of phases has no other structure of this formula, so none was compared."], "values": {"formation_energy_eV_per_atom": -0.104, "energy_above_hull_meV_per_atom": 57, "cohesive_energy_eV_per_atom": 2.32, "band_gap_eV": 0.0, "states_at_fermi_level_per_eV_per_atom": 0.23, "unenhanced_sommerfeld_coefficient_mJ_per_K2_per_mol_of_atoms": 0.53, "density_g_per_cm3": 6.97, "volume_Å3_per_atom": 18.73, "magnetic_order": "none", "dimensions_of_bonding": 3, "is_polar": false, "nearest_neighbours_Å": {"Ag–Zn": 2.63, "Mg–Ag": 2.74, "Ag–In": 2.81, "Mg–Zn": 2.84}, "neighbours": {"Mg1": "6 Zn at 2.84 Å, 2 Mg at 2.96 Å and 6 Ag at 3.17 Å", "Mg2": "6 Ag (3 at 2.74 and 3 at 2.94 Å), 1 Mg at 2.96 Å and 3 In at 3.20 Å", "Ag1": "4 Zn (1 at 2.70 and 3 at 2.77 Å), 6 Mg (3 at 2.94 and 3 at 3.17 Å), 1 In at 3.01 Å and 3 Ag at 3.27 Å", "Ag2": "1 Zn at 2.63 Å, 3 Mg at 2.74 Å, 4 In (1 at 2.81 and 3 at 2.89 Å) and 3 Ag at 3.27 Å", "Zn": "5 Ag (1 at 2.63, 1 at 2.70 and 3 at 2.77 Å) and 3 Mg at 2.84 Å", "In": "5 Ag (1 at 2.81, 3 at 2.89 and 1 at 3.01 Å), 3 In at 3.15 Å and 3 Mg at 3.20 Å"}, "shortest_distances_of_other_pairs_Å": {"Zn–Zn": 3.31}, "lowest_mixture_of_other_formulas": [{"formula": "MgAg2In", "space_group": "Fm-3m", "share_of_atoms": 0.545, "formation_energy_eV_per_atom": -0.159, "structure_is_from": "the Materials Project"}, {"formula": "Mg2AgZn3", "space_group": "R-3m", "share_of_atoms": 0.364, "formation_energy_eV_per_atom": -0.176, "structure_is_from": "Alexandria"}, {"formula": "AgIn2", "space_group": "Fm-3m", "share_of_atoms": 0.045, "formation_energy_eV_per_atom": -0.066, "structure_is_by_analogy": true}, {"formula": "MgAgIn", "space_group": "P-62m", "share_of_atoms": 0.045, "formation_energy_eV_per_atom": -0.159, "structure_is_from": "Alexandria"}], "energy_above_that_mixture_meV_per_atom": 57}, "structure": {"cell": {"a": 4.619, "c": 11.151}, "sites": [["Mg", "1a", 0, 0, 0], ["Mg", "2c", 0, 0, 0.2656], ["Ag", "2d", "1/3", "2/3", 0.1541], ["Ag", "2d", "1/3", "2/3", 0.6764], ["Zn", "2d", "1/3", "2/3", 0.9119], ["In", "2d", "1/3", "2/3", 0.4245]], "relaxed_in": "r²SCAN", "before_relaxation": {"source": "a calculated one from the Alexandria database", "space_group": "P-3m1", "cell": {"a": 4.664, "c": 11.344}, "sites": [["Mg", "1a", 0, 0, 0], ["Mg", "2c", 0, 0, 0.2642], ["Ag", "2d", "1/3", "2/3", 0.1502], ["Ag", "2d", "1/3", "2/3", 0.6757], ["Zn", "2d", "1/3", "2/3", 0.9089], ["In", "2d", "1/3", "2/3", 0.424]]}}, "notes_on_the_results": {"notes": ["The formation energy is relative to hcp Mg, fcc Ag, hcp Zn and tetragonal In.", "The AgIn₂ in the mixture lies 19 meV per atom below a measured form, which is in space group I4/mcm (COD 1509415).", "No lower state came from starting with parallel spins."]}, "run_times": {"relaxation_and_ground_state": ["The learned potential PET-MAD, first guess at the structure, which DFT may not use (11 atoms): 13 s on 4 vCPUs (Intel Xeon).", "r²SCAN single point, 5 runs (11 atoms): from 8 s (50 k-points, spin-polarised) to 15 s (540 k-points) on 4 vCPUs (AMD EPYC), summing to 57 s.", "r²SCAN relaxation, 2 runs (11 atoms): 9 s (540 k-points, 3 steps) and 10 s (243 k-points, 5 steps) on 16 vCPUs (AMD EPYC).", "r²SCAN single point with band energies (11 atoms, 243 k-points, bands at 139 k-points): 9 s on 16 vCPUs (AMD EPYC).", "Together these used 12 vCPU-minutes."]}}